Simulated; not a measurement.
{"series": "A free film of polar orthorhombic (Pca2₁) Hf0.5Zr0.5O2 with (001) faces, 2 layers of cations thick, at its crystal's own lattice, with 2 × (H2O taken up) on each face of the cell", "what_changes": "what cancels the polarisation's bound charge", "about": "These values are gathered from the members' own records, and the series may have further members that aren't given here. A pair of members is compared in the methods that have both. The methods disagree on it if two put it in opposite orders, each by more than any stated margin, and it's otherwise too close to tell if one is within that margin. Signs are counted likewise. A percentage is null where the mean size is within the margin. Agreement between methods doesn't show that they're right.", "quantities": [{"quantity": "the film's energy over the compound's usual crystal, against free H2O at 0 K, in meV per cation", "methods_and_checks": [{"for": ["nothing"], "about": "Single points, in VASP unless another code is named, on r²SCAN+rVV10 structures that the learned potential PET-MAD searched, at 0 K with static nuclei. One-shot HSE06 is HSE06's energy and levels on r²SCAN+rVV10's orbitals, without self-consistency. r²SCAN+rVV10's adsorption energies of water, with no vibrations, against 10 heats measured on oxides' powders: 39% off on average (our mark is 25%), and 10 are too large in size; the changes between them are 59% off (mark 50%), and 26 of 33 go the right way. This missed our marks. r²SCAN+rVV10's adsorption energies of water and ammonia, with no vibrations, against 6 from thermal desorption off single faces of TiO2 and MgO: 24% off on average (our mark is 25%), and 5 are too large in size; the changes between them are 40% off (mark 50%), and 6 of 6 go the right way. This met our marks. r²SCAN+rVV10's surface energies with water, against 7 measured on powders: 62% off on average (our mark is 25%), and 0 are too large in size; the changes between them are 92% off (mark 50%), and 13 of 17 go the right way. This missed our marks. A search with twice the effort, from another seed, found a lower form, by over 0.02 J/m², in 3 of 34 films with an ending or moved ions that keep their phase. The largest gain was 0.09 J/m², or 8% of their mean surface energy. The records give the forms so found, but a film with no such start may have missed as much."}, {"for": ["1 × (H⁺ taken off on the polarisation's positive face and H⁺ added on its negative one)"], "about": "Single points, in VASP unless another code is named, on r²SCAN+rVV10 structures that the learned potential PET-MAD searched, at 0 K with static nuclei. One-shot HSE06 is HSE06's energy and levels on r²SCAN+rVV10's orbitals, without self-consistency. It hasn't been checked against measurements. A search with twice the effort, from another seed, found a lower form, by over 0.02 J/m², in 3 of 34 films with an ending or moved ions that keep their phase. The largest gain was 0.09 J/m², or 8% of their mean surface energy. The records give the forms so found, but a film with no such start may have missed as much."}], "members": [{"member": "nothing", "note": "A film that we count as having left this phase is 0.13 J/m² lower in r²SCAN+rVV10. Its faces have over 11 μC/cm² of uncancelled charge. Any faces with which it leaves its phase are passed over, so its faces needn't be those that it has at other thicknesses. Its polar shift is only rough, and can be off by up to 40% of the crystal's. It's taken from its middle cations' bonded anions alone, as the film is too thin or too rearranged for their whole cages.", "r²SCAN+rVV10": -18.4, "r²SCAN": -24.4, "PBEsol": -59.5, "LDA": -344.9, "one-shot HSE06": 101.7, "HSE06": 97.5}, {"member": "1 × (H⁺ taken off on the polarisation's positive face and H⁺ added on its negative one)", "note": "Its polar shift is only rough, and can be off by up to 40% of the crystal's. It's taken from its middle cations' bonded anions alone, as the film is too thin or too rearranged for their whole cages.", "r²SCAN+rVV10": -109.9, "r²SCAN": -122.5, "PBEsol": -160.4, "LDA": -428.9, "one-shot HSE06": -11.3, "HSE06": -15.3}], "agreement": {"margin": 3.0, "all methods": {"on_each_member's_sign": {"agree": 1, "disagree": 1}, "on_each_pair's_order": {"agree": 1, "disagree": 0}}, "r²SCAN against r²SCAN+rVV10": {"on_each_member's_sign": {"agree": 2, "disagree": 0}, "on_each_pair's_order": {"agree": 1, "disagree": 0}, "mean_difference": -9.3, "mean_absolute_difference_as_percent_of_the_mean_size": 14.5, "mean_absolute_difference_in_changes_between_members_as_percent_of_their_mean_size": 7.2}, "PBEsol against r²SCAN+rVV10": {"on_each_member's_sign": {"agree": 2, "disagree": 0}, "on_each_pair's_order": {"agree": 1, "disagree": 0}, "mean_difference": -45.8, "mean_absolute_difference_as_percent_of_the_mean_size": 71.4, "mean_absolute_difference_in_changes_between_members_as_percent_of_their_mean_size": 10.3}, "LDA against r²SCAN+rVV10": {"on_each_member's_sign": {"agree": 2, "disagree": 0}, "on_each_pair's_order": {"agree": 1, "disagree": 0}, "mean_difference": -323.0, "mean_absolute_difference_as_percent_of_the_mean_size": 503.1, "mean_absolute_difference_in_changes_between_members_as_percent_of_their_mean_size": 8.2}, "one-shot HSE06 against r²SCAN+rVV10": {"on_each_member's_sign": {"agree": 1, "disagree": 1}, "on_each_pair's_order": {"agree": 1, "disagree": 0}, "mean_difference": 109.0, "mean_absolute_difference_as_percent_of_the_mean_size": 170.5, "mean_absolute_difference_in_changes_between_members_as_percent_of_their_mean_size": 23.5}, "HSE06 against r²SCAN+rVV10": {"on_each_member's_sign": {"agree": 1, "disagree": 1}, "on_each_pair's_order": {"agree": 1, "disagree": 0}, "mean_difference": 105.0, "mean_absolute_difference_as_percent_of_the_mean_size": 164.1, "mean_absolute_difference_in_changes_between_members_as_percent_of_their_mean_size": 23.3}}}, {"quantity": "the film's gap, in eV", "methods_and_checks": ["Single points, in VASP unless another code is named, on r²SCAN+rVV10 structures that the learned potential PET-MAD searched, at 0 K with static nuclei. One-shot HSE06 is HSE06's energy and levels on r²SCAN+rVV10's orbitals, without self-consistency. The crystals' ionisation energies in HSE06, one-shot or self-consistent, against 9 from photoemission on oxides and GaN: 7% off on average (our mark is 10%), and 3 are too large in size; the changes between them are 71% off (mark 50%), and 24 of 27 go the right way. This missed our marks. A search with twice the effort, from another seed, found a lower form, by over 0.02 J/m², in 3 of 34 films with an ending or moved ions that keep their phase. The largest gain was 0.09 J/m², or 8% of their mean surface energy. The records give the forms so found, but a film with no such start may have missed as much. With hydrogen on the faces, the levels depend on which of several nearly tied arrangements is lowest. In 33 of our first 94 watered films with several forms, those within 0.1 eV of each other differed by over 0.5 eV in the vacuum's step, and by up to 1.9 eV, or 30% of an ionisation energy. One-shot gaps are wider than self-consistent ones by 10% in TiO2, 32% in CeO2, and within 5% of them in our other compounds that had both."], "members": [{"member": "nothing", "note": "A film that we count as having left this phase is 0.13 J/m² lower in r²SCAN+rVV10. Its faces have over 11 μC/cm² of uncancelled charge. Any faces with which it leaves its phase are passed over, so its faces needn't be those that it has at other thicknesses. Its polar shift is only rough, and can be off by up to 40% of the crystal's. It's taken from its middle cations' bonded anions alone, as the film is too thin or too rearranged for their whole cages.", "r²SCAN+rVV10": 4.53, "one-shot HSE06": 5.54, "HSE06": 5.43}, {"member": "1 × (H⁺ taken off on the polarisation's positive face and H⁺ added on its negative one)", "note": "Its polar shift is only rough, and can be off by up to 40% of the crystal's. It's taken from its middle cations' bonded anions alone, as the film is too thin or too rearranged for their whole cages.", "r²SCAN+rVV10": 4.71, "one-shot HSE06": 5.99, "HSE06": 5.89}], "agreement": {"margin": 0.05, "all methods": {"on_each_member's_sign": {"agree": 2, "disagree": 0}, "on_each_pair's_order": {"agree": 1, "disagree": 0}}, "one-shot HSE06 against r²SCAN+rVV10": {"on_each_member's_sign": {"agree": 2, "disagree": 0}, "on_each_pair's_order": {"agree": 1, "disagree": 0}, "mean_difference": 1.15, "mean_absolute_difference_as_percent_of_the_mean_size": 24.8, "mean_absolute_difference_in_changes_between_members_as_percent_of_their_mean_size": 150.0}, "HSE06 against r²SCAN+rVV10": {"on_each_member's_sign": {"agree": 2, "disagree": 0}, "on_each_pair's_order": {"agree": 1, "disagree": 0}, "mean_difference": 1.04, "mean_absolute_difference_as_percent_of_the_mean_size": 22.5, "mean_absolute_difference_in_changes_between_members_as_percent_of_their_mean_size": 155.6}}}, {"quantity": "the vacuum's level beside the polarisation's negative face, over that beside its positive one, in eV", "methods_and_checks": ["Single points, in VASP unless another code is named, on r²SCAN+rVV10 structures that the learned potential PET-MAD searched, at 0 K with static nuclei. One-shot HSE06 is HSE06's energy and levels on r²SCAN+rVV10's orbitals, without self-consistency. It hasn't been checked against measurements. A search with twice the effort, from another seed, found a lower form, by over 0.02 J/m², in 3 of 34 films with an ending or moved ions that keep their phase. The largest gain was 0.09 J/m², or 8% of their mean surface energy. The records give the forms so found, but a film with no such start may have missed as much. With hydrogen on the faces, the levels depend on which of several nearly tied arrangements is lowest. In 33 of our first 94 watered films with several forms, those within 0.1 eV of each other differed by over 0.5 eV in the vacuum's step, and by up to 1.9 eV, or 30% of an ionisation energy."], "members": [{"member": "nothing", "note": "A film that we count as having left this phase is 0.13 J/m² lower in r²SCAN+rVV10. Its faces have over 11 μC/cm² of uncancelled charge. Any faces with which it leaves its phase are passed over, so its faces needn't be those that it has at other thicknesses. Its polar shift is only rough, and can be off by up to 40% of the crystal's. It's taken from its middle cations' bonded anions alone, as the film is too thin or too rearranged for their whole cages.", "r²SCAN+rVV10": 0.33, "r²SCAN": 0.33, "PBEsol": 0.26, "LDA": 0.26}, {"member": "1 × (H⁺ taken off on the polarisation's positive face and H⁺ added on its negative one)", "note": "Its polar shift is only rough, and can be off by up to 40% of the crystal's. It's taken from its middle cations' bonded anions alone, as the film is too thin or too rearranged for their whole cages.", "r²SCAN+rVV10": 0.18, "r²SCAN": 0.18, "PBEsol": 0.18, "LDA": 0.17}], "agreement": {"margin": 0.05, "all methods": {"on_each_member's_sign": {"agree": 2, "disagree": 0}, "on_each_pair's_order": {"agree": 1, "disagree": 0}}, "r²SCAN against r²SCAN+rVV10": {"on_each_member's_sign": {"agree": 2, "disagree": 0}, "on_each_pair's_order": {"agree": 1, "disagree": 0}, "mean_difference": 0.0, "mean_absolute_difference_as_percent_of_the_mean_size": 0.0, "mean_absolute_difference_in_changes_between_members_as_percent_of_their_mean_size": 0.0}, "PBEsol against r²SCAN+rVV10": {"on_each_member's_sign": {"agree": 2, "disagree": 0}, "on_each_pair's_order": {"agree": 1, "disagree": 0}, "mean_difference": -0.035, "mean_absolute_difference_as_percent_of_the_mean_size": 13.7, "mean_absolute_difference_in_changes_between_members_as_percent_of_their_mean_size": 46.7}, "LDA against r²SCAN+rVV10": {"on_each_member's_sign": {"agree": 2, "disagree": 0}, "on_each_pair's_order": {"agree": 1, "disagree": 0}, "mean_difference": -0.04, "mean_absolute_difference_as_percent_of_the_mean_size": 15.7, "mean_absolute_difference_in_changes_between_members_as_percent_of_their_mean_size": 40.0}}}, {"quantity": "the polar shift in the film's middle, as a percentage of the crystal's", "methods_and_checks": ["Single points, in VASP unless another code is named, on r²SCAN+rVV10 structures that the learned potential PET-MAD searched, at 0 K with static nuclei. One-shot HSE06 is HSE06's energy and levels on r²SCAN+rVV10's orbitals, without self-consistency. It hasn't been checked against measurements. A search with twice the effort, from another seed, found a lower form, by over 0.02 J/m², in 3 of 34 films with an ending or moved ions that keep their phase. The largest gain was 0.09 J/m², or 8% of their mean surface energy. The records give the forms so found, but a film with no such start may have missed as much. With hydrogen on the faces, the levels depend on which of several nearly tied arrangements is lowest. In 33 of our first 94 watered films with several forms, those within 0.1 eV of each other differed by over 0.5 eV in the vacuum's step, and by up to 1.9 eV, or 30% of an ionisation energy."], "members": [{"member": "nothing", "note": "A film that we count as having left this phase is 0.13 J/m² lower in r²SCAN+rVV10. Its faces have over 11 μC/cm² of uncancelled charge. Any faces with which it leaves its phase are passed over, so its faces needn't be those that it has at other thicknesses. Its polar shift is only rough, and can be off by up to 40% of the crystal's. It's taken from its middle cations' bonded anions alone, as the film is too thin or too rearranged for their whole cages."}, {"member": "1 × (H⁺ taken off on the polarisation's positive face and H⁺ added on its negative one)", "note": "Its polar shift is only rough, and can be off by up to 40% of the crystal's. It's taken from its middle cations' bonded anions alone, as the film is too thin or too rearranged for their whole cages."}]}]}